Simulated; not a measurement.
{"material": "A free film of polar orthorhombic (Pca2₁) ZrO2 with (101) faces, 4 layers of cations thick, at its crystal's own lattice, bare", "series": ["A free film of polar orthorhombic (Pca2₁) ZrO2 with (101) faces, at its crystal's own lattice, bare. What changes is the thickness.", "A free film of a compound in the phase polar orthorhombic (Pca2₁) with (101) faces, 4 layers of cations thick, at its crystal's own lattice, bare. What changes is the compound.", "A free film of ZrO2 with faces that come from the fluorite cube's {110}, 4 layers of cations thick, at its crystal's own lattice, bare. What changes is the phase and its face.", "A free film of polar orthorhombic (Pca2₁) ZrO2 with (101) faces, 4 layers of cations thick, at its crystal's own lattice. What changes is what cancels the polarisation's bound charge."], "method": "Plane-wave PAW DFT in VASP 6.6.1, with static nuclei and a 600 eV cutoff, on a neutral periodic film of Zr8O16 with 14 Å of vacuum and a dipole correction. It was cut from the crystal's r²SCAN+rVV10 structure (indexed on a cell of 5.273, 5.062 and 5.085 Å at 90.0°, 90.0° and 90.0°), with a face of 5.062 × 7.325 Å at 90.0°. Energies are on a 2×1 k-mesh that is shifted off Γ. Levels are on a 2×2 one with Γ, which can miss a band's edge, and so are HSE06's energies, as differences from r²SCAN+rVV10's. One-shot HSE06 is HSE06's energy and levels on r²SCAN+rVV10's orbitals, without self-consistency. There is no vibrational energy, substrate or electrode. The learned potential PET-MAD, with an electrostatic term of ours, relaxed 474 arrangements of a face on 1 cut between the layers of cations, with the inside held, and then 10 whole films. It also relaxed 9 starts made from the forms that like films take at another thickness or strain, in a smaller cell or in a like compound. With steps from PET-MAD, r²SCAN+rVV10 relaxed 3 structures, and this is the lowest that keeps the phase. The others ended +0.20 and -0.88 eV from it. No larger cell was searched, and no other phase unless this film or a like one fell into it. Every atom was free, with no symmetry. The other functionals' values are single points on that structure and on its crystal's. By our own marks, a film keeps its phase if at most a twentieth of its middle layers' bonds break, as few are new, and as vectors they lie within 0.35 Å of the crystal's on average. A bond that moves by over 1.2 Å counts as broken.", "known_errors": ["r²SCAN+rVV10's bare surface energies, as means over Wulff shapes, against 17 measured on oxides, nearly all by calorimetry on powders: 28% off on average (our mark is 25%), and 7 are too large in size; the changes between them are 79% off (mark 50%), and 37 of 49 go the right way. This missed our marks. The measurements disagree too: monoclinic ZrO2 has 3.45 J/m² by its heat of solution (Radha et al., 2009), and 1.93 by that of adsorbing water (Drazin and Castro, 2015).", "r²SCAN+rVV10's shifts of the outer atoms, against 18 from diffraction on TiO2, Al2O3, MgO and ZnO: 64% off on average (our mark is 40%), and 12 are too large in size; 16 of 18 have the right sign. This missed our marks.", "The crystals' ionisation energies in HSE06, one-shot or self-consistent, against 9 from photoemission on oxides and GaN: 7% off on average (our mark is 10%), and 3 are too large in size; the changes between them are 71% off (mark 50%), and 24 of 27 go the right way. This missed our marks.", "A search with twice the effort, from another seed, found a lower form, by over 0.02 J/m², in 0 of 40 bare films that keep their phase. The largest gain was 0.00 J/m², or 0% of their mean surface energy.", "The records give the forms so found, but a film with no such start may have missed as much.", "In PBEsol, Quantum ESPRESSO's energies for each area differ from VASP's by 1.1% on average, in 82 of our bare films.", "On average over the 319 of our bare ZrO2 films that had both, one-shot HSE06 differs from self-consistent HSE06 by 0.2% in the energy for each area, +0.05 eV (+0.6%) in the ionisation energy and +0.12 eV (+2.4%) in the gap."], "doubts": ["Some of these results are doubtful; see the notes after them."], "thickness_at_the_crystal's_density_nm": 0.73, "r²SCAN+rVV10_phase": "Of the 31 bonds that its middle has as cut, it has broken 0, and it has made 1 new. As vectors they lie 0.31 Å from the crystal's. The coordination there is 6.4. So it keeps its phase. It is only metastable, as another film that was found lies 0.88 eV a cell (109 meV per cation) lower in r²SCAN+rVV10, at the same lattice. Of the 31 bonds that that one's middle has as cut, it has broken 7, and it has made 4 new. As vectors they lie 0.79 Å from the crystal's. The coordination there is 6.3. So it has left its phase, as it was cut.", "energies": {"about": "The film's energy over that of its crystal, for the area of its two faces, so it's their mean.", "excess_energy_J_per_m2": {"r²SCAN+rVV10": 1.969, "r²SCAN": 1.741, "PBEsol": 1.619, "LDA": 1.831, "one-shot HSE06": 1.62, "HSE06": 1.618, "spread_as_percent_of_the_main_value": 18}, "the_compound's_usual_phase": "monoclinic (P2₁/c)", "the_film's_energy_over_that_phase's_crystal_meV_per_cation": {"r²SCAN+rVV10": 1174.0, "r²SCAN": 1057.5, "PBEsol": 989.1, "LDA": 1099.5, "one-shot HSE06": 999.9, "HSE06": 998.7}, "its_own_crystal's_part_of_that_meV_per_cation": {"r²SCAN+rVV10": 34.8, "r²SCAN": 50.0, "PBEsol": 52.3, "LDA": 40.1, "one-shot HSE06": 62.4, "HSE06": 62.7}}, "r²SCAN+rVV10_stress": {"about": "The film's stress beyond its crystal's, as the mean of its two faces. It's positive where a face would shrink, and x is along the cell's first axis.", "excess_stress_N_per_m": {"xx": -2.99, "yy": 2.36, "xy": -0.02}}, "r²SCAN+rVV10_polarisation": {"the_crystal's_bound_charge_by_formal_charges": "0.91 e on each face of the cell (39 μC/cm²), positive on the bottom", "cations'_mean_shift_against_the_anions_along_x_y_and_the_normal_A": {"in_the_crystal": [0.0, -0.201, -0.208], "in_the_film's_middle": [0.015, -0.159, -0.088]}, "about_that_shift": "The film's is the crystal's, plus the mean change in each middle cation's offset from the centre of the 8 anions that are its nearest in the unstrained crystal.", "that_shift_in_the_middle_along_the_crystal's_as_percent_of_it": 60}, "levels_eV": {"the_top's_vacuum_over_the_bottom's": {"r²SCAN+rVV10": 0.98, "r²SCAN": 0.99, "PBEsol": 0.91, "LDA": 0.91, "HSE06": 1.05}, "about_the_edges": "Against the vacuum beside each face. The film's own edges are its last filled and first empty levels, wherever in the film they lie. The crystal's edges are those of the bulk, placed by the mean potential at the middle layers' cations, so they leave out surface states and confinement.", "the_film's_own_edges": {"r²SCAN+rVV10": {"top": {"ionisation_energy": 6.3, "electron_affinity": 2.99}, "bottom": {"ionisation_energy": 5.32, "electron_affinity": 2.02}, "gap": 3.3}, "one-shot HSE06": {"top": {"ionisation_energy": 7.06, "electron_affinity": 2.6}, "bottom": {"ionisation_energy": 6.08, "electron_affinity": 1.62}, "gap": 4.46}, "HSE06": {"top": {"ionisation_energy": 7.01, "electron_affinity": 2.74}, "bottom": {"ionisation_energy": 5.96, "electron_affinity": 1.69}, "gap": 4.27}}, "the_crystal's_edges": {"r²SCAN+rVV10": {"top": {"ionisation_energy": 6.82, "electron_affinity": 2.43}, "bottom": {"ionisation_energy": 5.84, "electron_affinity": 1.46}, "gap": 4.38}, "one-shot HSE06": {"top": {"ionisation_energy": 7.57, "electron_affinity": 1.96}, "bottom": {"ionisation_energy": 6.59, "electron_affinity": 0.98}, "gap": 5.6}, "HSE06": {"top": {"ionisation_energy": 7.56, "electron_affinity": 2.06}, "bottom": {"ionisation_energy": 6.51, "electron_affinity": 1.01}, "gap": 5.5}}}, "r²SCAN+rVV10_structure": {"about": "Coordinations are Hoppe's effective ones, with their weighted bond lengths. An anion's charge is Bader's, with its hydrogens'. A face's anions are those down to 1.2 Å under its outer layer of cations.", "space_group_within_0.05_A": "P1", "its_cut_leaves_two_like_faces": false, "the_crystal": {"coordination": 6.8, "bond_A": 2.148, "bader_charge_e": 2.68, "anions": ["4 O on 3 cations at 2.12 Å, -1.33 e", "4 O on 4 cations at 2.19 Å, -1.35 e"]}, "layers_of_cations_from_the_top": {"coordination": [4.9, 6.3, 6.6, 5.2], "bond_A": [2.067, 2.126, 2.138, 2.073], "bader_charge_e": [2.6, 2.66, 2.66, 2.58]}, "spacings_between_them_A": [1.536, 2.142, 1.339], "their_changes_from_the_crystal's_percent": [-16.1, 17.0, -26.8], "each_face's_anions_and_any_foreign_ones_inside": {"top": ["2 O on 2 cations at 2.00 Å, -1.25 e", "3 O on 3 cations at 2.13 Å, -1.31 e"], "bottom": ["1 O on 2 cations at 2.00 Å, -1.26 e", "3 O on 3 cations at 2.14 Å, -1.32 e"]}, "cell_A": [[5.062, 0.0, 0.0], [0.0, 7.325, 0.0], [0.0, 0.0, 20.4]], "fractional_positions": {"O": "0.9178 0.0202 0.6560; 0.5601 0.5068 0.6270; 0.0493 0.6236 0.6152; 0.4656 0.0456 0.6147; 0.0643 0.2758 0.5625; 0.4673 0.7763 0.5331; 0.9385 0.8844 0.5256; 0.5512 0.2847 0.5251; 0.0019 0.5392 0.4601; 0.5020 0.5401 0.4436; 0.5364 0.0301 0.4423; 0.0543 0.1297 0.4379; 0.0028 0.8097 0.3710; 0.4383 0.2835 0.3536; 0.4841 0.7881 0.3525; 0.9333 0.3944 0.3440", "Zr": "0.7371 0.2519 0.6165; 0.7604 0.8050 0.6133; 0.2911 0.5189 0.5498; 0.2752 0.0472 0.5294; 0.7325 0.7732 0.4440; 0.7383 0.3054 0.4252; 0.2204 0.5576 0.3720; 0.2800 0.0277 0.3660"}}, "notes_on_the_results": {"doubts": ["By formal charges, the crystal's polarisation and any moved ions leave over 11 μC/cm² on each face. So its energy and stress include those of the field and the changed polarisation throughout it, and aren't its faces' own.", "Any faces with which it leaves its phase are passed over, so its faces needn't be those that it has at other thicknesses.", "No barrier towards the lower film was calculated, so this one may only rest on a shoulder on the way there."]}, "run_times": ["a crystal's r²SCAN+rVV10 relaxation in VASP, with steps from PET-MAD, 10 runs (12 to 24 atoms): 274 to 1,537 s each on 16 vCPUs (AMD EPYC, Intel Xeon).", "a search of the faces with the learned potential PET-MAD, 2 runs (24 atoms): 128 to 318 s each on 16 vCPUs (Intel Xeon).", "a film's r²SCAN+rVV10 relaxation in VASP, with steps from PET-MAD, 3 runs (24 atoms): 404 to 586 s each on 8 vCPUs (AMD EPYC, Intel Xeon).", "relaxations with the learned potential PET-MAD, 3 runs (24 atoms): 38 to 41 s each on 8 vCPUs (AMD EPYC, Intel Xeon).", "a film's single points in VASP, in r²SCAN+rVV10, r²SCAN, PBEsol and the LDA, with Bader's charges by critic2 (24 atoms): 301 s on 8 vCPUs (AMD EPYC).", "a film's one-shot HSE06 single point in VASP, after one in r²SCAN+rVV10 (24 atoms): 312 s on 16 vCPUs (AMD EPYC).", "a film's HSE06 single point in VASP, after one in r²SCAN+rVV10 (24 atoms): 1,018 s on 16 vCPUs (Intel Xeon).", "a crystal's single points in VASP, in r²SCAN+rVV10, r²SCAN, PBEsol and the LDA, with Bader's charges by critic2 (12 atoms): 180 s on 8 vCPUs (AMD EPYC).", "a crystal's one-shot HSE06 single point in VASP, after one in r²SCAN+rVV10, 3 runs (12 atoms): 143 to 197 s each on 8 vCPUs (AMD EPYC, Intel Xeon).", "a crystal's HSE06 single point in VASP, after one in r²SCAN+rVV10, 3 runs (12 atoms): 1,148 to 1,358 s each on 32 vCPUs (AMD EPYC).", "a crystal's single points in VASP, in r²SCAN+rVV10, r²SCAN, PBEsol and the LDA, with Bader's charges by critic2, 2 runs (12 atoms): 179 to 240 s each on 16 vCPUs (AMD EPYC).", "a crystal's r²SCAN+rVV10 relaxation in VASP, with steps from PET-MAD, 2 runs (12 atoms): 330 to 446 s each on 8 vCPUs (Intel Xeon)."]}